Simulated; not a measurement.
{"formula": "Sr2CeHfO6", "space_group": "P2_1/c", "property": "Bader charges", "method": {"name": "r²SCAN, with Bader's analysis of the density", "program": "our DFT code", "known_error": "In our tests on over 100 crystals, our DFT code's and VASP's mean charges of an element differed by 0.01 e in the median, and by about 0.3 e at most, in perchlorates, where our DFT code's match a calculation with all the electrons."}, "notes": ["A Bader charge is not an oxidation state: in a salt it's usually smaller, and in an alloy it also counts how the atoms share the space.", "Our own script averages the atoms' charges, and gives any maximum of the density on a bond between two like atoms of a non-metal or metalloid to those atoms.", "The values leave out spin–orbit coupling.", "The remaining notes are on the crystal's structure and ground state.", "The gap in r²SCAN is typically 20 to 30% too narrow, by our tests."], "structure": {"cell": {"a": 5.889, "b": 5.995, "c": 10.226, "beta": 124.97}, "sites": [["Sr", "4e", 0.2603, 0.0412, 0.7497], ["Ce", "2a", 0, 0, 0], ["Hf", "2d", 0.5, 0, 0.5], ["O", "4e", 0.1681, 0.0312, 0.2597], ["O", "4e", 0.2642, 0.6993, 0.0476], ["O", "4e", 0.3536, 0.2163, 0.0503]], "relaxed_in": "r²SCAN", "starting_structure": "a calculated one from the Alexandria database"}, "values": {"mean_charges_e": {"Sr": 1.61, "Ce": 2.33, "Hf": 2.68, "O": -1.37}, "mean_basin_volumes_Å3": {"Sr": 16.8, "Ce": 15.3, "Hf": 10.0, "O": 14.8}}, "ground_state": {"method": "r²SCAN", "program": "our DFT code", "energy_above_hull_meV_per_atom": 27, "magnetic_order": "none"}, "run_times": {"this_property": ["Our DFT code, r²SCAN single point with Bader charges (20 atoms, 140 k-points): 23 s on 16 vCPUs (Intel Xeon)."]}}